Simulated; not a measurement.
{"material": "amorphous Fe₅₉B₃₅Ga₆", "nominal_atomic_percent": {"B": 35.0, "Fe": 59.0, "Ga": 6.0}, "how_its_cells_were_made": "The learned potential PET-OMat-S 1.0 cooled 4 melts of about 100 atoms (starting temperature 2300 to 2400 K) at 63 to 67 K/ps, with its pressure corrected to DFT's, to 45% of their starting temperature, and then to 300 K in a few ps. VASP, in r²SCAN at one k-point, with collinear spin from a ferromagnetic start, then relaxed each glass's atoms and volume at 0 K. So fast a quench leaves more disorder than a real glass has, and the composition may really crystallise or unmix.", "cell": "Number 1 of 4. One cell's values scatter about the glass's.", "atoms_in_the_cell": {"B": 34, "Fe": 58, "Ga": 6}, "structure": {"method": "A learned potential's quench, relaxed in r²SCAN by VASP.", "cubic_cell_side_angstrom": 9.808, "positions_angstrom": {"B": [[6.0, 4.78, 6.36], [7.61, 1.7, 2.66], [7.86, 1.07, 4.37], [7.62, 9.18, 7.28], [3.95, 7.14, 0.88], [6.6, 3.4, 5.42], [3.76, 2.97, 8.39], [9.44, 4.56, 5.84], [7.19, 7.1, 4.06], [0.89, 7.58, 9.27], [5.88, 6.29, 7.23], [1.89, 3.54, 1.58], [4.77, 0.88, 5.6], [5.28, 2.14, 8.78], [0.36, 7.01, 2.54], [5.17, 8.46, 0.22], [7.69, 8.19, 2.64], [0.11, 1.97, 9.31], [2.16, 0.0, 1.0], [4.83, 8.73, 8.39], [4.78, 3.06, 2.71], [5.78, 7.87, 3.24], [4.49, 1.29, 2.38], [0.93, 9.57, 4.41], [8.21, 0.03, 2.91], [3.53, 7.87, 5.0], [9.36, 6.33, 6.04], [1.7, 2.53, 3.15], [6.09, 5.89, 3.26], [1.99, 6.12, 2.82], [1.56, 1.41, 4.78], [3.73, 4.62, 9.12], [8.26, 9.12, 9.05], [3.16, 3.93, 5.43]], "Fe": [[3.9, 8.88, 1.87], [0.99, 1.78, 1.32], [0.44, 9.52, 9.63], [9.39, 7.84, 7.68], [6.81, 1.16, 6.28], [0.53, 5.24, 1.45], [4.77, 6.52, 9.01], [5.93, 1.8, 4.01], [1.44, 5.21, 6.76], [7.52, 7.35, 6.22], [6.23, 9.72, 1.91], [0.13, 3.12, 7.45], [8.17, 5.93, 2.46], [5.0, 4.42, 4.43], [6.19, 2.31, 1.1], [3.82, 2.96, 0.78], [5.33, 6.76, 5.16], [2.2, 1.42, 9.1], [1.24, 7.77, 5.85], [2.83, 5.93, 4.93], [1.75, 3.71, 9.24], [6.89, 9.11, 4.49], [2.82, 9.75, 5.5], [4.04, 0.68, 7.55], [7.63, 5.23, 4.86], [9.15, 7.81, 4.24], [8.52, 2.7, 5.53], [4.55, 9.43, 3.98], [3.54, 2.16, 4.32], [3.96, 5.05, 7.0], [2.4, 2.38, 6.72], [2.91, 5.31, 1.1], [2.92, 8.65, 9.21], [2.35, 0.54, 2.96], [6.79, 7.73, 8.63], [5.67, 4.21, 8.55], [1.2, 3.43, 4.99], [5.57, 8.85, 6.5], [4.86, 2.81, 6.45], [4.05, 6.67, 2.95], [2.31, 6.24, 8.81], [0.52, 5.76, 4.24], [8.88, 7.59, 0.68], [2.91, 4.21, 3.2], [3.55, 7.52, 7.05], [6.19, 7.17, 1.4], [8.93, 0.89, 7.89], [6.44, 0.36, 8.82], [6.85, 3.76, 3.04], [9.7, 1.44, 3.56], [1.84, 7.59, 1.24], [4.37, 0.68, 0.25], [0.24, 9.14, 2.25], [2.03, 8.01, 3.64], [5.29, 4.89, 1.45], [8.34, 0.86, 0.79], [7.93, 5.09, 7.32], [9.07, 9.77, 5.73]], "Ga": [[8.63, 3.35, 1.0], [7.32, 5.56, 9.79], [1.42, 9.71, 7.37], [9.77, 5.47, 8.87], [7.51, 2.72, 8.32], [9.3, 3.83, 3.36]]}}, "density": {"method": "The volume that VASP's r²SCAN gave after the learned potential's quench.", "known_error": "Against 31 measured amorphous metals it was 3% high on average, and its root-mean-square error in a change was 9%.", "g_per_cm3": 7.08}}